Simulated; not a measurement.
{"formula": "Nb5Ge3", "space_group": "I4/mcm", "property": "relaxed structure and ground state", "method": {"name": "r²SCAN+rVV10", "program": "dft", "in_general": "The crystal is relaxed with density functional theory in a plane-wave PAW code, using r²SCAN+rVV10, with spin. That is r²SCAN, a meta-GGA functional, with the nonlocal rVV10 term for dispersion forces. DFT starts from a learned potential's guess (PET-MAD or PET-OMat) where that lies near the starting structure, and from the starting structure too where the guess goes far. A few collinear magnetic orders are tried wherever a moment survives, and the relaxation keeps the starting symmetry unless such an order lowers it. All this is at 0 K, for perfectly ordered crystals, without zero-point energy, spin–orbit coupling or a Hubbard U."}, "structure": {"cell": {"a": 10.166, "c": 5.122}, "sites": [["Nb", "4b", 0, 0.5, 0.25], ["Nb", "16k", 0.0759, 0.2222, 0], ["Ge", "4a", 0, 0, 0.25], ["Ge", "8h", 0.1654, 0.6654, 0]], "relaxed_in": "r²SCAN+rVV10", "starting_structure": "a calculated one from the Materials Project", "before_relaxation": {"space_group": "I4/mcm", "cell": {"a": 10.213, "c": 5.162}, "sites": [["Nb", "4b", 0, 0.5, 0.25], ["Nb", "16k", 0.0757, 0.2223, 0], ["Ge", "4a", 0, 0, 0.25], ["Ge", "8h", 0.1652, 0.6652, 0]]}}, "values": {"volume_Å3_per_atom": 16.54, "density_g_per_cm3": 8.56, "formation_energy_eV_per_atom": -0.567, "cohesive_energy_eV_per_atom": 6.32, "band_gap_eV": 0.0, "magnetic_order": "none"}, "notes_on_the_results": {"notes": ["Relaxed Nb₅Ge₃: space group I4/mcm, 16 atoms in the primitive cell, 16.54 Å³ per atom, 8.56 g/cm³", "Neighbours: Nb1 has 10 Nb (2 at 2.56 and 8 at 3.20 Å) and 4 Ge at 2.70 Å. Nb2 has 6 Ge (1 at 2.69, 3 at 2.71 and 2 at 2.95 Å) and 9 Nb at 2.90 to 3.38 Å. Ge1 has 2 Ge at 2.56 Å and 8 Nb at 2.71 Å. Ge2 has 10 Nb at 2.69 to 2.95 Å.", "Formation energy: −0.567 eV per atom, from bcc Nb (space group Im-3m) and Ge (space group Fd-3m).", "Magnetism: no moments. No lower state came from starting with parallel spins.", "Band gap (r²SCAN+rVV10): none, so it is a metal. The density of states at the Fermi level, averaged over about 0.1 eV, is 0.45 per eV per atom."]}, "run_times": {"this_calculation": ["r²SCAN+rVV10 single point, 2 runs (16 atoms): 10 s (160 k-points, light settings) and 11 s (45 k-points, spin-polarised) on 4 vCPUs (AMD EPYC).", "r²SCAN+rVV10 single point, 3 runs (16 atoms): from 7 s to 11 s (both of those: 160 k-points, spin-polarised, light settings) on 16 vCPUs, summing to 27 s.", "r²SCAN+rVV10 relaxation (16 atoms, 160 k-points, 5 steps): 8 s on 16 vCPUs (AMD EPYC).", "r²SCAN+rVV10 single point with band energies (16 atoms, 160 k-points, bands at 129 k-points): 11 s on 16 vCPUs (AMD EPYC).", "Together these used 14 vCPU-minutes."]}}